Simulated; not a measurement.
{"formula": "NbO(PO4)", "space_group": "P4/n", "property": "lattice thermal conductivity", "of": {"temperature_K": 300}, "method": {"name": "the phonons' Boltzmann equation with three-phonon, four-phonon and isotope scattering, and wave-like tunnelling between branches, on forces from r²SCAN", "program": "The DFT code, phono3py 4.13 and FourPhonon 1.3, with our own scripts for the force constants", "known_error": "In our test of r²SCAN near 300 K on 44 crystals that are bonded in three dimensions, it lay typically 13% above single crystals' measured values and 50% above polycrystals', and one in ten was off by a factor of 2."}, "notes": ["The conductivity is a mean over directions, for the perfect lattice as it is at 0 K, whether or not that survives to this temperature.", "The force constants were fitted to the forces in 100 randomly displaced supercells, with Born charges found by perturbation theory with r²SCAN.", "The strongest bonds set the cubic forces' share, which says little of a loosely held atom.", "The carriers' medians are weighted by the heat that each mode carries, and that of the free path needn't be the product of the other two. These medians follow whichever modes still carry the heat, so more scattering can raise them.", "Branches are counted from the lowest at each wavevector.", "The phonons' mesh has 539 wavevectors, and a listed mode's share of the heat is that of all its equivalent wavevectors together. The modes nearest Γ also stand for the longer waves that the mesh misses, so their shares, and those of the lowest frequencies, depend on the mesh.", "Tunnelling between branches is in the conductivity, and is left out of the shares of the heat and of the medians.", "An element's sites are numbered in the order in which the structure lists them.", "Wavevectors q are in the reciprocal axes of the conventional cell.", "The remaining notes are on the crystal's structure and ground state.", "In a wide-gap oxide of Ti, V, Nb, Ta, Mo or W, the gap in r²SCAN is typically 0 to 15% below the measured edge of absorption, by our tests."], "values": {"conductivity_W_per_m_K": 9.8, "conductivity_by_axis_W_per_m_K": {"a": 12, "b": 12, "c": 6.3}, "isotopically_pure_conductivity_W_per_m_K": 9.8, "conductivity_in_100_nm_grains_W_per_m_K": 6.8, "conductivity_by_axis_within_one_100_nm_grain_W_per_m_K": {"a": 7.9, "b": 7.9, "c": 4.7}, "frequency_below_which_heat_is_carried_in_100_nm_grains_cm-1": {"50%": 121, "90%": 414}, "percent_of_heat_by_the_lowest_three_branches_in_100_nm_grains": 47, "lattice_thermal_diffusivity_mm2_per_s": 4.3, "isochoric_heat_capacity_MJ_per_m3_K": 2.25, "heat_carriers": {"median_free_path_nm": 26, "median_speed_km_per_s": 3.5, "median_lifetime_ps": 7.3, "percent_of_heat_capacity_that_carries_half_the_heat": 2.1}, "frequency_below_which_heat_is_carried_cm-1": {"50%": 92, "90%": 348}, "percent_of_heat_by_frequency_cm-1": {"0 to 100": 55, "100 to 200": 28, "200 to 300": 6, "300 to 400": 3, "400 to 500": 3, "500 to 600": 0, "600 to 700": 0, "over 700": 5}, "percent_of_heat_by_branch": {"1": 26, "2": 28, "3": 6, "4": 5, "5": 7, "6": 6, "7 to 42": 22}, "modes_that_carry_the_most_heat": [{"branch": 2, "at": "q = (1/7, 0, 0)", "equivalent_wavevectors": 4, "frequency_cm-1": 29, "speed_km_per_s": 3.8, "lifetime_ps": 120, "percent_of_heat": 6.0}, {"branch": 1, "at": "q = (1/7, 0, 1/11)", "equivalent_wavevectors": 8, "frequency_cm-1": 38, "speed_km_per_s": 3.5, "lifetime_ps": 49, "percent_of_heat": 3.7}, {"branch": 1, "at": "q = (1/7, 0, 0)", "equivalent_wavevectors": 4, "frequency_cm-1": 26, "speed_km_per_s": 3.6, "lifetime_ps": 77, "percent_of_heat": 3.6}, {"branch": 2, "at": "q = (1/7, 1/7, 1/11)", "equivalent_wavevectors": 8, "frequency_cm-1": 61, "speed_km_per_s": 4.7, "lifetime_ps": 21, "percent_of_heat": 2.5}, {"branch": 2, "at": "q = (1/7, 1/7, 0)", "equivalent_wavevectors": 4, "frequency_cm-1": 57, "speed_km_per_s": 5.1, "lifetime_ps": 30, "percent_of_heat": 2.3}, {"branch": 2, "at": "q = (1/7, 0, 1/11)", "equivalent_wavevectors": 8, "frequency_cm-1": 43, "speed_km_per_s": 4.2, "lifetime_ps": 19, "percent_of_heat": 2.0}, {"branch": 1, "at": "q = (1/7, 1/7, 0)", "equivalent_wavevectors": 4, "frequency_cm-1": 37, "speed_km_per_s": 3.7, "lifetime_ps": 42, "percent_of_heat": 1.7}, {"branch": 2, "at": "q = (1/7, 2/7, 1/11)", "equivalent_wavevectors": 8, "frequency_cm-1": 81, "speed_km_per_s": 4.5, "lifetime_ps": 15, "percent_of_heat": 1.4}], "heat_capacity_weighted_anharmonic_linewidth_percent_of_frequency": 1.4, "cubic_forces_at_classical_thermal_displacements_percent_of_harmonic": 13, "four_phonon_percent_of_heat_carrying_phonons_scattering": 13, "tunnelling_percent_of_conductivity": 3}, "structure": {"origin_choice": 2, "cell": {"a": 6.419, "c": 4.103}, "sites": [["Nb", "2c", 0.25, 0.25, 0.2813], ["P", "2a", 0.25, 0.75, 0], ["O", "2c", 0.25, 0.25, 0.7098], ["O", "8g", 0.0561, 0.7302, 0.786]], "relaxed_in": "r²SCAN", "starting_structure": "a measured one from the Crystallography Open Database"}, "ground_state": {"method": "r²SCAN", "program": "dft", "energy_above_hull_meV_per_atom": 0, "magnetic_order": "none"}, "notes_on_the_results": {"notes": ["The conductivity would be 18% higher without four-phonon scattering, and 2% lower in the relaxation-time approximation.", "Our own correction for the longest sound waves, which phono3py's mesh samples poorly, gives 10% of the conductivity.", "The grains' walls are taken to scatter every phonon. The conductivity in grains includes 0.25 W/(m K) of tunnelling, which was calculated again with the walls' scattering added to the modes' widths. The values by axis within one grain include tunnelling.", "By the fitted force constants, the lowest optical mode at Γ is 71 cm⁻¹, moving the atoms mostly perpendicular to c, with 98% of its kinetic energy on O (97% on O2); and the lowest mode of the waves that double the cell, at Z, is 68 cm⁻¹, moving the atoms mostly perpendicular to c, with 43% of its kinetic energy on O (39% on O2), 39% on Nb and 18% on P. A mode can be low because its atoms are heavy, so these shares needn't show which atom is held most loosely.", "A separate calculation of its harmonic spectrum, by frozen waves, found no imaginary mode at its own wavevectors."]}, "run_times": {"this_property": ["Drawing of randomly displaced supercells: 1 s on 4 vCPUs (AMD EPYC).", "r²SCAN single point, 54 runs: from 13 s (56 atoms, 4 k-points) to 24 s (70 atoms, 4 k-points) on 4 vCPUs (AMD EPYC), summing to 17 min.", "r²SCAN single point, 50 runs: from 6 s (56 atoms, 2×2×2 k-mesh) to 15 s (70 atoms, 10 k-points) on 16 vCPUs, summing to 8.1 min.", "r²SCAN DFPT permittivity and Born charges with their ground state (14 atoms, 54 k-points, further k-points of its own for the field's response): 17 s on 16 vCPUs (AMD EPYC).", "phono3py and FourPhonon, phonon Boltzmann transport with three-phonon scattering and randomly sampled four-phonon processes, after a fit of force constants to given forces (14 atoms, 539 three-phonon q-points): 4.9 min on 16 vCPUs (AMD EPYC).", "Together these used 4.6 vCPU-hours."]}}